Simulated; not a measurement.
{"fragment": "N2", "formula": "N2", "face": "Ir(111)", "about": "Part of a network of reactions for the thermal atomic layer deposition of Ir on itself. The slab was cut from the crystal at rev-vdW-DF2's lattice (a = 3.859 Å), and is 11.1 Å thick, with its lowest 67% of atoms held. In rev-vdW-DF2's tests of this slab with Cl, CO and an adatom, a finer k-mesh than the energies' moved an energy of adsorption by up to 0.02 eV (1.0%), a wider cell (where the site was the same) by 0.05 eV (2.3%), and more held layers by 0.06 eV (2.9%), where the percentages are of those energies' mean size.", "method": "Plane-wave PAW DFT. rev-vdW-DF2 made the structures and vibrations, from starts that learned potentials proposed, and r²SCAN+rVV10, optB88-vdW and RPBE are single points on those structures. optB88-vdW is close kin to rev-vdW-DF2, so their agreement shows little, and RPBE has no dispersion, so it binds large fragments too weakly. A star marks what is adsorbed. Each fragment is alone in its cell on a clean face, where a film that grows is crowded and rough. Energies are electronic, with no zero-point energy unless they say so. The slab is Ir96, with its lowest 64 atoms held, in a cell of 1.03 nm² by 27.5 Å, with a dipole correction. Its k-mesh is 2×2 shifted for structures and 3×3 shifted for energies, which are extrapolated from a Gaussian smearing of 0.2 eV. Each energy had a search for lower electronic states. rev-vdW-DF2's also tested for a magnet, and the other methods have spin only where it found one. Free molecules and solids were relaxed in rev-vdW-DF2 too, in cells and meshes of their own, and each method has one cutoff for them and the slab. Atoms count as bonded within 1.22 times the sum of their covalent radii plus 0.1 Å, and hollows of different stacking aren't told apart. Wavenumbers are with the slab held still, so by the reduced mass the stretch of a bond to one of its atoms is too low, by up to about half where that atom is much the lighter.", "search": "The learned potential PET-MAD relaxed 40 starts, which were made by docking it at random sites. It then tried 16 changes to the lowest. Another learned potential relaxed 48 more starts. DFT relaxed 2 of the proposed structures.", "known_errors": ["Against 9 binding energies of H, O and small molecules on Ru, Rh and Ir, derived from measurements, the mean absolute error was 0.33 eV (29% of the mean size) in rev-vdW-DF2, 0.49 (43%) in r²SCAN+rVV10, 0.33 (29%) in optB88-vdW and 0.29 (25%) in RPBE. In rev-vdW-DF2, all of them were too strong. RPBE's error is mostly that of NH₃ and two alkanes, which it binds too weakly or not at all. In rev-vdW-DF2, 7 differences between them of over 0.2 eV (0.61 on average) were 25% off, and 100% had the right sign. So rev-vdW-DF2 missed our pass mark (0.2 eV and 25%, with differences under 50% off and 85% right in sign). Trends between faces are barely tested. No measured case had a halogen, a precursor or a large ligand, or was on Mo or a compound.", "A random 75 early fragments were searched again, about three times as hard and from another seed. In rev-vdW-DF2 that found a state over 0.1 eV lower (3% of a mean formation energy) in 6 of them, by at most 0.8 eV. The larger ones among them had had about 50 to 65 starts on PET-MAD, where later ones have 112."], "adsorption_energy_eV": {"reaction": "N2(g) → N2*", "rev-vdW-DF2": -0.62, "r²SCAN+rVV10": -0.77, "optB88-vdW": -0.6, "RPBE": -0.18, "range": "0.59 eV, 109% of their mean size (0.17 eV without RPBE)", "signs": "agree"}, "formation_energy_eV": {"reaction": "2 NH3(g) → N2* + 3 H2(g)", "rev-vdW-DF2": 1.06, "r²SCAN+rVV10": 1.22, "optB88-vdW": 0.95, "RPBE": 1.43, "range": "0.48 eV, 41% of their mean size (0.27 eV without RPBE)", "signs": "agree"}, "desorption": {"about": "Whole, by detailed balance with an ideal gas, assuming that every collision sticks with no barrier, on 15 sites a nm². It may react sooner. The adsorbate's atoms vibrate harmonically on a rigid slab, with imaginary modes and those under 50 cm⁻¹ raised to that, which understates the entropy of what is loosely bound.", "°C": [200, 300, 400], "rev-vdW-DF2_zero_point_change_on_adsorbing_eV": 0.07, "free_energy_of_adsorption_at_10_Pa_eV": {"rev-vdW-DF2": [0.5, 0.73, 0.95], "r²SCAN+rVV10": [0.36, 0.58, 0.8], "optB88-vdW": [0.53, 0.75, 0.98]}, "log10_rate_constant_per_s": {"rev-vdW-DF2": [9.5, 10.5, 11.2], "r²SCAN+rVV10": [8.0, 9.3, 10.1], "optB88-vdW": [9.8, 10.8, 11.4], "range": [1.8, 1.5, 1.3]}, "unbound_at_this_structure_or_too_weakly_bound_for_a_rate_in": ["RPBE"]}, "in_rev-vdW-DF2": {"bonded": "N to 1 Ir", "bonds_to_the_slab_Å": {"N2–Ir(s)": [1.93]}, "own_bonds_Å": {"N1–N2": 1.12}, "bader_charge_e": -0.17, "bader_charges_e": {"N1": 0.09, "N2": -0.26}, "work_function_eV": {"clean": 5.75, "with_it": 5.68}, "d_band_centre_of_the_bonded_atoms_when_clean_eV": -2.13, "largest_move_of_a_slab_atom_Å": 0.17, "wavenumbers_cm-1": "74 74 377 378 382 2157", "poses_and_their_eV_above_it_on_the_structures_mesh": [["N to 1 Ir", 0.0], ["no bond to the slab", 0.53]], "structure_Å": "N1 0.00 0.00 3.21; N2 0.00 0.00 2.09; Ir(s) 0.00 0.00 0.17"}, "run_times": ["a search for a fragment's poses with the learned potential PET-MAD (98 atoms): 188 s on 16 vCPUs (AMD EPYC).", "relaxations with a learned potential, and not DFT (98 atoms): 6 s on one shared H100.", "rev-vdW-DF2 relaxation of a slab, 3 runs (96 to 98 atoms): 58 to 116 s each on 16 vCPUs (AMD EPYC).", "rev-vdW-DF2 single point on a slab, with a search for lower electronic states, 3 runs (96 to 98 atoms): 30 to 457 s each on 16 vCPUs (AMD EPYC).", "r²SCAN+rVV10 single point on a slab, with a search for lower electronic states, 2 runs (96 to 98 atoms): 206 to 226 s each on 16 vCPUs (AMD EPYC).", "optB88-vdW single point on a slab, with a search for lower electronic states, 2 runs (96 to 98 atoms): 52 to 65 s each on 16 vCPUs (AMD EPYC).", "RPBE single point on a slab, with a search for lower electronic states, 2 runs (96 to 98 atoms): 39 to 44 s each on 16 vCPUs (AMD EPYC).", "rev-vdW-DF2 force constants of an adsorbate by finite differences in the DFT code (98 atoms): 252 s on 16 vCPUs (AMD EPYC)."]}